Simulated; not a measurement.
{"step": "SiH2Cl2* → SiHCl2* + H*", "covered_by": "Cl*, 8 in the cell, or 6.9 a nm²", "face": "NiSi(111)", "about": "Part of a network of reactions for the thermal atomic layer deposition of NiSi on itself. The slab was cut from the crystal at rev-vdW-DF2's lattice (a = 5.156, b = 3.364, c = 5.600 Å), and is 8.2 Å thick, with its lowest 57% of atoms held and Ni and Si outermost. In rev-vdW-DF2 it had the lowest surface energy, by only 1 to 3%, of 39 endings of 9 low-index faces that aren't polar, each in its smallest cell, at chemical potentials midway between those of the film's equilibria with its two neighbouring solids. In rev-vdW-DF2's tests of this slab with Cl, CO and an adatom, a finer k-mesh than the energies' moved an energy of adsorption by up to 0.01 eV (0.8%), a wider cell (where the site was the same) by 0.009 eV (0.7%), and more held layers by 0.03 eV (2.3%), where the percentages are of those energies' mean size.", "method": "Plane-wave PAW DFT in our DFT code. rev-vdW-DF2 made the structures and vibrations, from starts that learned potentials proposed, and r²SCAN+rVV10, optB88-vdW and RPBE are single points on those structures. optB88-vdW is close kin to rev-vdW-DF2, so their agreement shows little. RPBE has no dispersion, so it binds large fragments too weakly, to the slab and to each other. A star marks what is adsorbed. Energies are electronic, with no zero-point energy unless they say so. PET-MAD ran with D3 dispersion. The slab is Ni42Si48, with its lowest 51 atoms held, in a cell of 1.16 nm² by 25 Å, with a dipole correction. Its k-mesh is 2×2 shifted for structures and 3×3 shifted for energies, which are extrapolated from a Gaussian smearing of 0.2 eV. Each energy had a search for lower electronic states. rev-vdW-DF2's also tested for a magnet, and the other methods have spin only where it found one. In a bond or a structure the slab's atoms are marked (s) and the layer's (l), and z is from the slab's highest atom under the layer alone. Atoms count as bonded within 1.22 times the sum of their covalent radii plus 0.1 Å, and hollows of different stacking aren't told apart. Wavenumbers are with the slab held still, so by the reduced mass the stretch of a bond to one of its atoms is too low, by up to about half where that atom is much the lighter. The layer is held still too, so the stretch of a heavy atom's bond to one of its light atoms can be several times too low. The layer's copies are spectators, and whatever the equation names is added to them. Every structure has that same count, which stay whole on the slab but are arranged anew, and its energy is taken against the layer alone, as its own search arranged it, which needn't be the lowest way. What is added can squeeze the spectators into the rest of a small cell, which can cost more than on a wide face at this coverage. Only a metal atom that is added, bare or in a complex, may bond to spectators, and not if one of its ligands is their like. Any other bond to one counts as another species, and so as another step. Whether such a layer would form, or last at a process's temperature, isn't tested here. Each reactant and product is at its lowest found, in a cell of its own with the whole layer. But SiH2Cl2* was sought by landing the free molecule, so a lower form may lie behind a barrier. A path may pass through such a form, and the values still count from the given one.", "the_layer_alone_in_rev-vdW-DF2": {"copies_by_their_bonds": {"Cl to 1 Si": 6, "Cl to 1 Ni and 1 Si": 2}}, "search": "The learned potential PET-MAD began 18 scans and 40 guesses with the bonds half made, tried tops in 64 further arrangements of the spectators, and refined the lowest. DFT tried 2 of its lowest paths, and a lower one may exist. Moves between sites, of the spectators too, are taken to be faster than the step.", "known_errors": ["Against 15 barriers of small molecules on Ru, Rh, Ir and NiAl, derived from measurements (three are those of functionals that match molecular beams, one of them RPBE), the mean absolute error was 0.41 eV (46% of the mean size) in rev-vdW-DF2, 0.50 (55%) in r²SCAN+rVV10, 0.35 (39%) in optB88-vdW and 0.16 (18%) in RPBE. On average rev-vdW-DF2 put the 7 from the gas 0.56 eV (77%) too low, the 5 splittings on the surface 0.29 eV (31%) too low and the 3 recombinations 0.28 eV (22%) too high. In rev-vdW-DF2, 29 differences between them of over 0.2 eV (0.87 on average) were 58% off, and 86% had the right sign. So rev-vdW-DF2 missed our pass mark (0.2 eV and 25%, with differences under 50% off and 85% right in sign). RPBE met it. Trends between faces are barely tested. No measured case had a halogen, a precursor or a large ligand, or was on Mo or a silicide.", "That check is of clean faces. Among spectators only two values were checked, water's binding among O on Ru and CO's barrier to burning among O on Rh (with 0.44 of a layer, against the measured 0.5), and the mean absolute error was 0.18 eV (20% of the mean size) in rev-vdW-DF2, 0.33 (37%) in r²SCAN+rVV10, 0.18 (21%) in optB88-vdW and 0.27 (30%) in RPBE. These are too few for a pass.", "A lower arrangement may exist. A fragment that is no step's reactant has seldom had such a start.", "Of 161 random states and tops on covered faces, a search twice as long from another seed found one lower by over 0.1 eV for 29 (18%), by 1.12 eV at most, and only a higher one for 25. It found one for 1 of the 2 that had none.", "In 14 random cases with no spin in the narrower cells, VASP's r²SCAN+rVV10 gave the saddles' heights over their two ends within 0.008 eV of this program's on average (1.0% of their mean size), and 0.04 eV at worst."], "outcome": "The top is a saddle that was converged on DFT's forces, with a negative curvature along its mode. DFT relaxations from its two sides gave the structures before and after it. Those could stop at 0.05 eV/Å, so either may be a shelf and no true minimum.", "top_above_the_reactants_eV": {"covered": {"rev-vdW-DF2": 0.71, "r²SCAN+rVV10": 0.7, "optB88-vdW": 0.85, "RPBE": 1.42, "range": "0.72 eV, 78% of their mean size (0.15 eV without RPBE)"}, "clean": {"rev-vdW-DF2": 0.18, "r²SCAN+rVV10": 0.16, "optB88-vdW": 0.27, "RPBE": 0.28}}, "top_above_the_free_molecule_eV": {"covered": {"rev-vdW-DF2": 0.34, "r²SCAN+rVV10": 0.32, "optB88-vdW": 0.36, "RPBE": 1.62, "range": "1.30 eV, 197% of their mean size (0.04 eV without RPBE)", "signs": "agree"}, "clean": {"rev-vdW-DF2": -0.22, "r²SCAN+rVV10": -0.26, "optB88-vdW": -0.22, "RPBE": 0.48}}, "top_above_the_products_eV": {"covered": {"rev-vdW-DF2": 0.52, "r²SCAN+rVV10": 0.69, "optB88-vdW": 0.5, "RPBE": 0.45, "range": "0.24 eV, 44% of their mean size (0.19 eV without RPBE)"}, "clean": {"rev-vdW-DF2": 1.45, "r²SCAN+rVV10": 1.63, "optB88-vdW": 1.51, "RPBE": 1.48}}, "reaction_energy_eV": {"covered": {"rev-vdW-DF2": 0.2, "r²SCAN+rVV10": 0.02, "optB88-vdW": 0.35, "RPBE": 0.97, "range": "0.95 eV, 247% of their mean size (0.33 eV without RPBE)", "signs": "too near zero to tell"}, "clean": {"rev-vdW-DF2": -1.27, "r²SCAN+rVV10": -1.47, "optB88-vdW": -1.24, "RPBE": -1.21}}, "rise_of_the_top_from_the_clean_face_eV": {"rev-vdW-DF2": 0.56, "r²SCAN+rVV10": 0.58, "optB88-vdW": 0.58, "RPBE": 1.14, "range": "0.58 eV, 81% of their mean size (0.02 eV without RPBE)", "signs": "agree"}, "rates": {"about": "By transition-state theory, at kT/h over the highest in free energy of the top and the two sides, with no tunnelling, diffusion or count of equivalent paths. Where two fragments meet, a constant is per site, and is to be multiplied by both coverages. The adsorbate's atoms vibrate harmonically on a rigid slab, with imaginary modes and those under 50 cm⁻¹ raised to that, which understates the entropy of what is loosely bound. They leave out the layer's own vibrations and the entropy of its arrangements.", "°C": [200, 300, 400], "forward": {"rev-vdW-DF2_zero_point_change_to_the_top_eV": -0.07, "rev-vdW-DF2_prefactor_over_the_top_at_300_°C_per_s": "4.0e+11", "log10_rate_constant_per_s": {"rev-vdW-DF2": [4.7, 5.9, 6.8], "r²SCAN+rVV10": [4.8, 6.0, 6.9], "optB88-vdW": [3.2, 4.7, 5.8], "RPBE": [-2.8, -0.3, 1.5], "range": [7.6, 6.3, 5.4], "range_without_RPBE": [1.6, 1.3, 1.1]}}, "backward": {"rev-vdW-DF2_zero_point_change_to_the_top_eV": -0.03, "rev-vdW-DF2_prefactor_over_the_top_at_300_°C_per_s": "1.5e+13", "log10_rate_constant_per_s": {"rev-vdW-DF2": [7.9, 8.9, 9.6], "r²SCAN+rVV10": [6.1, 7.4, 8.3], "optB88-vdW": [8.1, 9.0, 9.7], "RPBE": [8.7, 9.5, 10.1], "range": [2.6, 2.1, 1.8], "range_without_RPBE": [2.0, 1.6, 1.4]}}, "from_the_gas": {"about": "Of an ideal gas that is trapped at every collision, and then either leaves or takes this step, on 15 sites a nm². It assumes a free way to where the path begins, which may be a ready hole in the layer, so the real chance may be orders of magnitude lower.", "collisions_per_site_and_s_at_10_Pa": [8000.0, 7300.0, 6700.0], "log10_chance_per_collision_if_the_way_in_is_free": {"rev-vdW-DF2": [-7.8, -7.0, -6.4], "r²SCAN+rVV10": [-7.6, -6.8, -6.3], "optB88-vdW": [-7.9, -7.1, -6.6], "RPBE": [-21.4, -18.3, -16.0], "range": [13.8, 11.5, 9.7], "range_without_RPBE": [0.3, 0.3, 0.3]}}}, "in_rev-vdW-DF2": {"apart": {"SiH2Cl2*": "it lies clear of the slab", "SiHCl2*": "Si to 1 Ni and 1 Si; H to 1 Si", "H*": "H to 1 Si"}, "along_the_path": {"before": {"eV_against_the_top_on_the_structures_mesh": -0.72, "parting_Si2–H4_Å": 1.49, "bonded": "it lies clear of the slab"}, "top": {"eV_against_the_top_on_the_structures_mesh": 0.0, "parting_Si2–H4_Å": 2.0, "bonded": "Si to 1 Ni; H to 1 Ni"}, "after": {"eV_against_the_top_on_the_structures_mesh": -0.1, "parting_Si2–H4_Å": 2.65, "bonded": "Si to 1 Ni; H to 1 Ni and 1 Si"}}, "at_the_top": {"bonds_to_the_slab_Å": {"Si2–Ni(s)": [2.41], "H4–Ni(s)": [1.51]}, "own_bonds_Å": {"Cl1–Si2": 2.07, "Si2–H3": 1.47, "Si2–Cl5": 2.08}, "bader_charge_e": -0.05, "bader_charges_e": {"Cl1": -0.73, "Si2": 2.19, "H3": -0.59, "H4": -0.19, "Cl5": -0.72}, "work_function_eV": {"the_layer_alone": 5.57, "with_it": 5.66}, "wavenumbers_cm-1": "392i 55 88 98 113 148 201 245 341 472 525 717 808 1818 2238", "to_the_nearest_spectators_Å": ["Si2–Cl(l) 3.12", "Cl1–Cl(l) 3.19", "Si2–Cl(l) 3.30"], "structure_Å": "Cl1 0.00 0.00 3.03; Si2 -0.10 1.97 2.43; H3 -1.32 2.49 3.08; H4 1.08 2.50 0.90; Cl5 1.49 2.91 3.40; Ni(s) -0.11 2.17 0.03; Cl(l) -1.10 4.91 2.08; Cl(l) 2.52 -1.49 1.76; Cl(l) -3.28 1.28 1.84"}}, "notes": ["The two faces' tops are bound in unlike ways, so their difference includes a change of path.", "In RPBE the reactant lies above the free molecule at this structure, so barriers and rates from that state mean little there."], "run_times": ["a search for a fragment's layers with the learned potential PET-MAD (106 atoms): 2,197 s on 16 vCPUs (AMD EPYC).", "anneals by molecular dynamics, and relaxations with a learned potential, and not DFT (98 atoms): 112 s on one shared H100.", "relaxations with a learned potential, and not DFT (98 atoms): 1 s on one shared H100.", "rev-vdW-DF2 relaxation of a slab in our DFT code, 5 runs (98 atoms): 70 to 298 s each on 16 vCPUs (AMD EPYC, Intel Xeon).", "rev-vdW-DF2 single point on a slab in our DFT code, with a search for lower electronic states, 3 runs (98 to 103 atoms): 60 to 902 s each on 16 vCPUs (AMD EPYC, Intel Xeon).", "a search for a fragment's poses with the learned potential PET-MAD (95 atoms): 630 s on 16 vCPUs (AMD EPYC).", "a search for a step's saddles with the learned potential PET-MAD, 2 runs (95 to 103 atoms): 1,335 to 1,619 s each on 16 vCPUs (AMD EPYC, Intel Xeon).", "a search for a fragment's poses among spectators with the learned potential PET-MAD (103 atoms): 252 s on 16 vCPUs (AMD EPYC).", "rev-vdW-DF2 search for a saddle and its ends in our DFT code, with the learned potential PET-MAD choosing the steps (103 atoms): 1,265 s on 16 vCPUs (AMD EPYC).", "r²SCAN+rVV10 single point on a slab in our DFT code, with a search for lower electronic states, 2 runs (98 to 103 atoms): 209 to 278 s each on 16 vCPUs (AMD EPYC).", "optB88-vdW single point on a slab in our DFT code, with a search for lower electronic states, 2 runs (98 to 103 atoms): 86 to 281 s each on 16 vCPUs (AMD EPYC, Intel Xeon).", "RPBE single point on a slab in our DFT code, with a search for lower electronic states, 2 runs (98 to 103 atoms): 53 to 83 s each on 16 vCPUs (AMD EPYC, Intel Xeon).", "rev-vdW-DF2 force constants of an adsorbate by finite differences in our DFT code (103 atoms): 1,235 s on 16 vCPUs (Intel Xeon)."]}